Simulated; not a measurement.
{"formula": "Na3CaPu2S6", "space_group": "C2/m", "property": "band gap", "method": {"name": "HSE06, without phonons or spin–orbit coupling", "program": "The DFT code, with its own PAW data", "known_error": "We have no test on such magnets, and in our tests on four magnetic dioxides of actinides HSE06 missed the measured gap by 0.3 eV on average."}, "notes": ["HSE06 with spin–orbit coupling isn't set up here for magnets.", "Spin–orbit coupling, which is left out, splits a partly filled f shell, and may change this gap markedly.", "The remaining notes are on the crystal's structure and ground state.", "A partly filled 5f shell has several states in r²SCAN, and a calculation can end in one that is up to 0.1 eV per atom above the lowest, with another gap and another ranking of the magnetic orders.", "r²SCAN can give a metal moments that are too large, or that the real one lacks, and can choose the wrong order."], "caution": "The crystal's structure or ground state is in some doubt; see the notes after the results.", "structure": {"cell": {"a": 7.051, "b": 12.06, "c": 6.975, "beta": 109.24}, "sites": [["Na", "2a", 0, 0, 0], ["Na", "4g", 0, 0.3354, 0], ["Ca", "2d", 0, 0.5, 0.5], ["Pu", "4h", 0, 0.1664, 0.5], ["S", "4i", 0.2365, 0, 0.7324], ["S", "8j", 0.2489, 0.3278, 0.728]], "relaxed_in": "r²SCAN", "starting_structure": "a calculated one from the Alexandria database"}, "values": {"band_gap_eV": 1.19, "gap_type": null, "least_direct_gap_eV": null, "band_gap_with_spin_orbit_eV": null}, "ground_state": {"method": "r²SCAN", "program": "dft", "energy_above_hull_meV_per_atom": 0, "band_gap_eV": 0.0, "band_gap_with_spin_orbit_eV": 0.0, "magnetic_order": "ferromagnetic", "kind_of_order_is_decided_in_this_method": false}, "notes_on_the_results": {"notes": ["By itself the majority spin has a gap of 1.19 eV, and the minority spin one of 3.98.", "The band edges were sought over the whole zone, but the least direct gap wasn't.", "HSE06's state is the lowest that the DFT code found in a search among other orbitals, spin states and valences, in the ground state's cell and magnetic order.", "It lies 7.7 meV per atom below the state that HSE06 reaches without a search, which has no gap.", "Atoms of Pu whose moments are alike in size in r²SCAN, at about 4.39 μB, have from 4.31 to 4.78 μB in it.", "Its electrons have less symmetry than the structure, which wasn't relaxed in that state.", "A distortion would probably widen the gap.", "The search can miss a lower state, and doesn't try orders of the charges or orbitals that need a larger cell.", "The gap is from a k-mesh of 64 points, and changes by under 1% on one of 216.", "The structure was relaxed as a metal's, since r²SCAN leaves it no gap.", "The remaining notes are on the crystal's structure and ground state.", "The ground state's moments on plutonium are the spins alone, without the orbital moments that spin–orbit coupling brings. The real moments on plutonium, and their order, may be quite different, or they may vanish.", "The magnetic order is undecided, since the lowest states are too close to rank with confidence.", "The ground state's Fermi level lies less than 0.1 eV above a gap of about 0.6 eV, with 1 electron between them for every 12 atoms. r²SCAN puts the filled 5f levels of plutonium too high and the empty ones too low, which can close a gap, and then makes its magnetic order unreliable."]}, "run_times": {"this_property": ["HSE06 single point (12 atoms, 4×4×4 k-mesh, spin-polarised): 84 s on 16 vCPUs (Intel Xeon).", "HSE06 search for a lower state of the electrons (12 atoms, 4×4×4 k-mesh, spin-polarised): 8.8 min on 16 vCPUs (Intel Xeon).", "HSE06 single point with a search for the band edges (12 atoms, 4×4×4 k-mesh, spin-polarised): 40 s on 16 vCPUs (Intel Xeon).", "HSE06 single point with a search for the band edges, on a denser k-mesh (12 atoms, 6×6×6 k-mesh, spin-polarised): 2.0 min on 16 vCPUs (Intel Xeon).", "Together these used 3.4 vCPU-hours."]}}